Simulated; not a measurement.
{"material": "Sc₅Sn₃ on ZnO(10-10)", "family": "contacts to zinc oxide and gallium oxide", "design": {"semiconductor": "ZnO", "face": "(10-10)", "contact": "Sc5Sn3"}, "name": "Sc₅Sn₃ on ZnO(10-10)", "semiconductor": "ZnO", "semiconductor_face": "(10-10)", "contact": "Sc5Sn3", "contact_structure": "relaxed from COD 8104090", "contact_space_group": "P6_3/mcm", "spin": "none, so any magnetic order is left out", "terminating_element": null, "segregated_element": null, "method": "Periodic cells of alternating semiconductor and contact, each with two interfaces and its own orientation of the contact, which takes the strain. The learned potential PET-MAD chose each cell's endings and arrangement. Our DFT code then relaxed all but the semiconductor's middle in r²SCAN (PAW, 480 eV). A barrier joins r²SCAN's Fermi level to the bulk's HSE06 band edges through the electrostatic potential in that middle, with spin–orbit coupling in the valence edge. It and the interface energy are means of the cell's two interfaces. The interface energy is against the bulk semiconductor and the strained contact, whose strain energy is the learned potential's, at the chemical potentials given, which are in the middle of any range that is left free, and against the pure element for any added atoms. That with no reservoir has each cell at the potentials that favour it least, of those that the two crystals allow. A relaxation has settled once its forces are under 0.12 eV/Å and the next step promises under 0.03 eV, or once they are under 0.35 eV/Å and two steps have gained under 0.03 eV.", "check_against_measurements": {"summary": "This method failed its comparison with measurements on such contacts. Against published electron barriers of 28 contacts on ZnO and β-Ga₂O₃, it was 0.57 eV off (root mean square), and 0.28 eV too low on average. The difference between two contacts was 0.75 eV off, which is worse than the 0.25 eV of predicting none, as it makes barriers vary with the metal far more than measured ones do. Compounds and interface energies are unchecked. That comparison came before the search was made to favour stoichiometric faces, and a rerun of most of its cases was still worse than predicting none. The calculated gaps of ZnO and β-Ga₂O₃ are only 2.50 and 4.19 eV, against a measured 3.35 (as quoted in Allen's thesis, University of Canterbury, 2008) and 4.88 (as quoted by Mock et al., Physical Review B 96, 245205, 2017), so hole barriers are probably too low. So these values are this method's, and aren't known to be a real contact's.", "properties": {}}, "notes": ["every interface is clean and at 0 K; the search lets the outer 3 to 4 Å of each crystal mix, which for a reactive metal can take up most or all of the contact, as that may be only 11 Å thick", "the search is short and can miss the lowest arrangement, and the barriers have no image lowering or band bending", "the k-mesh is shifted to leave out the zone's centre, so states at a band's very edge aren't sampled; a negative barrier means that the Fermi level lies in the band, and its size is rough", "VASP supplied the band edges' small steps from the k-mesh to the true extrema, and the spin–orbit shift", "in choosing the cells, any more or less O than a stoichiometric face has was priced at whichever end of the semiconductor's range of chemical potentials favours it least"], "caution": "Some of these results are doubtful; see the notes after them.", "electron_barrier_eV": -0.17, "hole_barrier_eV": 2.67, "hse06_band_gap_eV": 2.5, "interface_energy_J_per_m2": -4.23, "interface_energy_with_no_reservoir_J_per_m2": -2.3, "values_are": "means over the cells", "cells_without_a_result": 0, "barrier_standard_error_eV": 0.27, "barrier_standard_error_is": "from the 0.27 eV by which such a contact's cells usually scatter", "chemical_potentials_against_the_elements_eV": {"Zn": -1.64, "O": -1.64, "Sc": -0.66, "Sn": -1.1}, "cells": [{"contact_face": "(10-10)", "contact_strains_percent": [5.9, -6.6], "area_angstrom2": 50.8, "formula": "O50Sc22Sn8Zn46", "electron_barrier_eV": -0.17, "hole_barrier_eV": 2.67, "interface_energy_J_per_m2": -4.23, "k_mesh": [4, 4, 1], "largest_force_eV_per_angstrom": 0.068, "relaxation_settled": true, "thickest_mixed_layer_angstrom": 5.5, "contact_atoms": 30, "contact_atoms_over_3.6_angstrom_from_the_semiconductors": 6, "structure_from_the_learned_potential": {"lattice_angstrom": [[3.239, 5.226, 0.0], [-6.478, 5.226, 0.0], [1.311, -4.383, 36.023]], "species": ["Sn", "Sc", "Sc", "Zn", "Sn", "Zn", "Zn", "Sc", "O", "Sc", "Sc", "O", "O", "Sc", "O", "O", "Sc", "O", "Zn", "Zn", "O", "Zn", "Zn", "O", "O", "Zn", "O", "Zn", "O", "O", "O", "Zn", "Zn", "Zn", "Zn", "O", "Zn", "O", "Zn", "O", "Zn", "O", "Zn", "O", "Zn", "O", "Zn", "O", "Zn", "O", "Zn", "O", "Zn", "O", "Zn", "O", "Zn", "O", "Zn", "O", "Zn", "O", "Zn", "O", "Zn", "O", "Zn", "O", "Zn", "O", "Zn", "O", "Zn", "O", "Zn", "O", "Zn", "O", "Zn", "O", "Zn", "O", "Zn", "Zn", "Zn", "O", "O", "O", "O", "O", "O", "Zn", "Zn", "Zn", "Sc", "Zn", "O", "Zn", "Zn", "O", "Sc", "O", "Sc", "Sc", "Zn", "Sc", "O", "O", "O", "Sc", "Sc", "Sn", "Sn", "O", "Sc", "Sc", "Sc", "Sc", "Sn", "Sn", "Sn", "Sn", "Sc", "Sc", "Sc", "Sc"], "cartesian_positions_angstrom": [[-0.061, 1.977, -14.831], [1.06, 4.962, -14.744], [-4.4, 5.213, -14.558], [-1.677, 5.336, -14.577], [-3.228, 8.176, -14.482], [-0.331, 7.697, -14.286], [-0.267, 5.838, -12.611], [-1.564, 3.116, -12.512], [-4.629, 5.492, -12.464], [-5.13, 7.364, -12.085], [-1.27, 8.852, -11.78], [-0.528, 1.917, -11.299], [-2.678, 3.86, -10.833], [1.775, 5.316, -10.461], [1.778, 3.227, -10.387], [-1.848, 7.626, -10.324], [-1.718, 5.605, -10.234], [0.119, 5.825, -9.371], [0.271, 2.342, -9.313], [-0.064, 7.884, -9.3], [-0.045, 0.444, -9.219], [-3.429, 7.435, -9.067], [-3.278, 5.365, -7.693], [-0.004, 3.2, -7.608], [-3.245, 3.301, -7.526], [0.025, 5.174, -7.41], [-3.259, 8.443, -7.405], [-3.221, 10.384, -7.354], [-1.604, 5.835, -6.571], [1.609, 5.87, -6.53], [-4.837, 5.829, -6.512], [-1.629, 2.624, -6.558], [-1.604, 7.818, -6.519], [-4.889, 7.794, -6.486], [-1.626, 5.236, -4.672], [-1.615, 3.249, -4.711], [-4.851, 5.216, -4.64], [-1.616, 8.462, -4.682], [1.618, 5.243, -4.64], [1.61, 3.261, -4.677], [-3.239, 2.62, -3.74], [0.0, 5.866, -3.74], [-3.239, 7.846, -3.74], [-3.239, 5.866, -3.74], [0.0, 2.62, -3.74], [0.0, 0.64, -3.74], [0.0, 5.233, -1.87], [0.0, 3.253, -1.87], [-3.239, 5.233, -1.87], [-3.239, 3.253, -1.87], [0.0, 0.008, -1.87], [-3.239, 8.479, -1.87], [-1.619, 2.62, -0.935], [1.619, 5.866, -0.935], [-1.619, 7.846, -0.935], [-1.619, 5.866, -0.935], [1.619, 2.62, -0.935], [-4.858, 5.866, -0.935], [1.619, 5.233, 0.935], [1.619, 3.253, 0.935], [-1.619, 5.233, 0.935], [-1.619, 3.253, 0.935], [-4.858, 5.233, 0.935], [-1.619, 8.479, 0.935], [0.0, 2.62, 1.87], [0.0, 0.64, 1.87], [-3.239, 2.62, 1.87], [0.0, 5.866, 1.87], [-3.239, 7.846, 1.87], [-3.239, 5.866, 1.87], [0.0, 0.008, 3.74], [-3.239, 8.479, 3.74], [0.0, 5.233, 3.74], [0.0, 3.253, 3.74], [-3.239, 5.233, 3.74], [-3.239, 3.253, 3.74], [1.609, 2.562, 4.637], [-4.864, 5.82, 4.717], [-1.622, 2.697, 4.681], [1.622, 5.944, 4.55], [-1.61, 7.86, 4.709], [-1.604, 5.875, 4.707], [1.555, 5.093, 6.208], [-4.886, 5.208, 6.576], [-1.521, 5.264, 6.578], [-1.596, 3.276, 6.554], [1.489, 3.168, 6.579], [-1.593, 8.433, 6.695], [-3.199, 5.934, 7.4], [-0.163, 0.424, 7.419], [0.174, 5.859, 7.474], [-3.327, 7.9, 7.492], [-3.147, 2.681, 7.662], [-0.118, 2.514, 7.664], [1.568, 5.338, 8.866], [-3.302, 5.045, 9.125], [-3.854, 8.865, 9.463], [-5.548, 6.336, 9.697], [-1.68, 2.903, 9.926], [0.237, 4.709, 10.325], [-2.075, 8.551, 10.399], [-1.92, 6.557, 10.395], [1.409, 3.427, 11.301], [-0.387, 6.055, 11.558], [-0.7, 1.384, 11.68], [-3.46, 5.843, 11.798], [-4.297, 4.0, 11.997], [-3.317, 7.98, 12.047], [-1.812, 5.315, 12.856], [-2.316, 8.945, 13.557], [-1.755, 3.441, 13.618], [1.406, 5.266, 13.874], [-5.513, 6.837, 13.929], [-3.663, 3.344, 14.425], [-3.727, 5.28, 15.721], [-0.401, 6.87, 15.691], [-0.437, 0.814, 16.391], [1.198, 3.435, 16.314], [-2.533, 8.389, 16.804], [-1.556, 3.77, 16.742], [-4.838, 6.268, 18.412], [0.74, 5.826, 18.398], [-2.032, 6.06, 18.822], [-3.629, 3.434, 18.79], [-3.778, 9.324, 19.443], [-0.391, 2.808, 19.304]]}, "structure_relaxed_in_r2scan": {"lattice_angstrom": [[3.239, 5.226, 0.0], [-6.478, 5.226, 0.0], [1.292, -4.38, 35.994]], "species": ["Sn", "Sc", "Sc", "Zn", "Sn", "Zn", "Zn", "Sc", "O", "Sc", "Sc", "O", "O", "Sc", "O", "O", "Sc", "O", "Zn", "Zn", "O", "Zn", "Zn", "O", "O", "Zn", "O", "Zn", "O", "O", "O", "Zn", "Zn", "Zn", "Zn", "O", "Zn", "O", "Zn", "O", "Zn", "O", "Zn", "O", "Zn", "O", "Zn", "O", "Zn", "O", "Zn", "O", "Zn", "O", "Zn", "O", "Zn", "O", "Zn", "O", "Zn", "O", "Zn", "O", "Zn", "O", "Zn", "O", "Zn", "O", "Zn", "O", "Zn", "O", "Zn", "O", "Zn", "O", "Zn", "O", "Zn", "O", "Zn", "Zn", "Zn", "O", "O", "O", "O", "O", "O", "Zn", "Zn", "Zn", "Sc", "Zn", "O", "Zn", "Zn", "O", "Sc", "O", "Sc", "Sc", "Zn", "Sc", "O", "O", "O", "Sc", "Sc", "Sn", "Sn", "O", "Sc", "Sc", "Sc", "Sc", "Sn", "Sn", "Sn", "Sn", "Sc", "Sc", "Sc", "Sc"], "cartesian_positions_angstrom": [[0.005, 1.997, -14.805], [1.094, 5.02, -14.697], [-4.365, 5.206, -14.519], [-1.668, 5.431, -14.52], [-3.196, 8.171, -14.464], [-0.257, 7.705, -14.294], [-0.262, 5.869, -12.581], [-1.544, 3.184, -12.499], [-4.655, 5.46, -12.459], [-5.119, 7.344, -12.08], [-1.291, 8.807, -11.818], [-0.526, 1.946, -11.294], [-2.663, 3.857, -10.841], [1.784, 5.327, -10.514], [1.797, 3.232, -10.357], [-1.846, 7.68, -10.243], [-1.694, 5.642, -10.31], [0.125, 5.836, -9.391], [0.254, 2.366, -9.347], [-0.047, 7.91, -9.328], [-0.073, 0.473, -9.214], [-3.444, 7.458, -9.058], [-3.3, 5.378, -7.7], [-0.009, 3.214, -7.608], [-3.245, 3.321, -7.535], [0.02, 5.197, -7.46], [-3.268, 8.456, -7.371], [-3.231, 10.398, -7.38], [-1.605, 5.84, -6.577], [1.591, 5.886, -6.528], [-4.855, 5.838, -6.496], [-1.634, 2.641, -6.578], [-1.601, 7.825, -6.538], [-4.902, 7.801, -6.496], [-1.626, 5.24, -4.697], [-1.616, 3.25, -4.705], [-4.849, 5.208, -4.65], [-1.614, 8.456, -4.673], [1.617, 5.247, -4.662], [1.607, 3.264, -4.665], [-3.239, 2.62, -3.74], [0.0, 5.866, -3.74], [-3.239, 7.846, -3.74], [-3.239, 5.866, -3.74], [0.0, 2.62, -3.74], [0.0, 0.64, -3.74], [0.0, 5.233, -1.87], [0.0, 3.253, -1.87], [-3.239, 5.233, -1.87], [-3.239, 3.253, -1.87], [0.0, 0.008, -1.87], [-3.239, 8.479, -1.87], [-1.619, 2.62, -0.935], [1.619, 5.866, -0.935], [-1.619, 7.846, -0.935], [-1.619, 5.866, -0.935], [1.619, 2.62, -0.935], [-4.858, 5.866, -0.935], [1.619, 5.233, 0.935], [1.619, 3.253, 0.935], [-1.619, 5.233, 0.935], [-1.619, 3.253, 0.935], [-4.858, 5.233, 0.935], [-1.619, 8.479, 0.935], [0.0, 2.62, 1.87], [0.0, 0.64, 1.87], [-3.239, 2.62, 1.87], [0.0, 5.866, 1.87], [-3.239, 7.846, 1.87], [-3.239, 5.866, 1.87], [0.0, 0.008, 3.74], [-3.239, 8.479, 3.74], [0.0, 5.233, 3.74], [0.0, 3.253, 3.74], [-3.239, 5.233, 3.74], [-3.239, 3.253, 3.74], [1.611, 2.564, 4.66], [-4.867, 5.821, 4.7], [-1.625, 2.709, 4.707], [1.619, 5.956, 4.527], [-1.604, 7.862, 4.755], [-1.602, 5.877, 4.691], [1.54, 5.153, 6.218], [-4.902, 5.208, 6.588], [-1.521, 5.285, 6.598], [-1.615, 3.3, 6.553], [1.476, 3.206, 6.551], [-1.598, 8.438, 6.704], [-3.216, 5.968, 7.351], [-0.183, 0.432, 7.407], [0.161, 5.888, 7.488], [-3.349, 7.928, 7.51], [-3.128, 2.714, 7.773], [-0.113, 2.506, 7.62], [1.528, 5.202, 8.882], [-3.396, 5.119, 9.08], [-3.894, 8.742, 9.393], [-5.617, 6.387, 9.74], [-1.373, 2.804, 9.862], [0.208, 4.701, 10.377], [-2.132, 8.552, 10.385], [-1.99, 6.513, 10.375], [1.394, 3.458, 11.434], [-0.403, 6.118, 11.553], [-0.632, 1.288, 11.686], [-3.468, 5.825, 11.792], [-4.208, 3.917, 11.921], [-3.306, 7.984, 12.043], [-1.8, 5.31, 12.841], [-2.262, 8.96, 13.516], [-1.699, 3.481, 13.653], [1.442, 5.326, 13.901], [-5.533, 6.776, 13.947], [-3.624, 3.371, 14.402], [-3.702, 5.218, 15.69], [-0.37, 6.941, 15.672], [-0.398, 0.808, 16.431], [1.227, 3.43, 16.234], [-2.525, 8.384, 16.818], [-1.518, 3.782, 16.757], [-4.776, 6.299, 18.398], [0.754, 5.819, 18.38], [-1.993, 6.046, 18.88], [-3.615, 3.443, 18.755], [-3.731, 9.376, 19.462], [-0.369, 2.795, 19.289]]}}], "notes_on_the_results": {"notes": ["in cell 1 one or more of the contact's atoms have at least four O neighbours, as in their oxide, which the mixed layer's thickness can miss; the barrier is that of this reacted interface", "at electron barriers under 0.37 eV the Fermi level is inside r²SCAN's own conduction band, whose electrons may hold the barrier up", "in its cell the two crystals have mixed, so the interface isn't abrupt: the barrier there is that of the mixed layer found, and not of the contact's own crystal and face, and the interface energy includes the heat of that reaction, as far as this thin cell and short search let it go", "the search could add or remove atoms at the chemical potentials given, as if from a reservoir, and the interface energy includes what that gained; had the two crystals been their only source, with pure elements left over, the same cells would give −2.30 J/m², or less if those elements reacted in turn"]}, "run_times": ["structure search with the learned potential PET-MAD (126 atoms): 703 s on 16 vCPUs (AMD EPYC).", "r²SCAN relaxation in our DFT code (126 atoms): 92 s on 16 vCPUs (Intel Xeon).", "r²SCAN single point in our DFT code (126 atoms): 319 s on 16 vCPUs (AMD EPYC)."]}